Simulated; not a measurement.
{"formula": "TaB2", "space_group": "P6/mmm", "property": "dilute substitutional solute", "of": {"solute": "Ag"}, "method": {"name": "r²SCAN supercell, relaxed in a fixed cell and corrected for its strain", "program": "dft", "known_error": "In pure non-magnetic metals, plain r²SCAN missed 22 measured heats of solution by 0.13 eV on average and up to 0.5, 32 changes of volume by 0.6 Å³ and up to 3.8, with transition metals' the worst, and 18 bindings with a vacancy by 0.07 eV and up to 0.2, and all three heats at saturation were 0.3 to 0.7 eV too high; no compound was checked."}, "notes": ["One atom of Ag took the place of one of Ta or B in a supercell of 81 atoms that repeats every 9.3 Å, and the atoms were relaxed in the fixed cell. Each of two unlike sites was calculated.", "No site between the atoms was calculated. Each relaxation kept its starting symmetry, so a lower form with less would have been missed. Zero-point motion and the entropy of vibrations are left out.", "The values leave out spin–orbit coupling."], "structure": {"cell": {"a": 3.09, "c": 3.306}, "sites": [["Ta", "1a", 0, 0, 0], ["B", "2d", "1/3", "2/3", 0.5]], "relaxed_in": "r²SCAN", "starting_structure": "a measured one from the Crystallography Open Database"}, "values": {"replaces": "Ta", "heat_of_solution_from_its_element_eV": 2.6, "chemical_potential_of_the_replaced_atom_for_that_heat_from_its_element_eV": -1.32, "heat_of_solution_at_saturation_eV": 2.6, "change_of_volume_Å3_per_solute_atom": 3.3, "strongest_binding_with_a_neighbouring_vacancy_eV": 0.28, "that_vacancy_is_of": "B"}, "ground_state": {"method": "r²SCAN", "program": "dft", "energy_above_hull_meV_per_atom": 65, "magnetic_order": "none"}, "notes_on_the_results": {"notes": ["Its heat of solution on Ta is 2.60 eV, counted from fcc Ag (space group Fm-3m). That is for the growth of the host that favours the solute most, with a chemical potential, counted from the element at 0 K, of −1.32 eV for Ta, in equilibrium with solid Ta₅B₁₂ from our own calculations. It would be 4.37 eV on B, in the growth that favours each. None of the compounds of Ag that were calculated would form first in that growth, so the heat at saturation is the same. The higher that is, the less dissolves. The host lies 65 meV per atom above its competing phases, which set the chemical potentials. Its own atoms' are on average that much higher, and one element's may be several times that, which would shift the heats.", "Relaxing moves the nearest atoms: 12 B by 0.03 Å outwards on average. By the cell's stress and the host's bulk modulus, each atom of Ag would swell the crystal by 3.3 Å³, or 36% of a mean atom's volume. The Ag has next to no moment.", "Its binding energy with a vacancy of B at 2.43 Å is 0.28 eV, so they attract. There the Ag, which is on Ta, moves 0.60 Å towards the empty site, which is 25% of the way. With other neighbours it is −0.08 eV for Ta at 3.09 Å and −0.31 eV for Ta at 3.31 Å. Each is counted from the solute and the vacancy in cells of their own, with every cell corrected for its strain. A lone vacancy takes −1.26 eV on Ta and −1.06 eV on B, in the growth for which the heat of solution is given."]}, "run_times": {"this_property": ["Choice of a supercell: 3 s on 16 vCPUs (AMD EPYC).", "r²SCAN single point, 3 runs (3 atoms, 7,938 k-points): 9 to 10 s each on 4 vCPUs, summing to 29 s.", "r²SCAN single point, 17 runs: from 29 s (81 atoms, 3×3×3 k-mesh, spin-polarised) to 4.0 min (80 atoms, 294 k-points) on 16 vCPUs (AMD EPYC), summing to 23 min.", "r²SCAN relaxation in a fixed cell, 14 runs (3×3×3 k-mesh): from 18 s (81 atoms, 4 steps) to 83 s (80 atoms, 7 steps) on 16 vCPUs (AMD EPYC), summing to 8.8 min.", "Together these used 8.5 vCPU-hours.", "Its runs, timed or not, include those on the perfect crystal, but not any shared ones behind its elements' energies and its competing phases."]}}